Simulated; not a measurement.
{"material": "amorphous Si₀.₉Al₀.₁O₁.₉₅ on SiGe₃", "family": "amorphous insulators on silicon, germanium and other cubic channels", "design": {"channel": "SiGe3", "host": "Si", "guest": "Al", "share": 0.1, "nitrogen": 0}, "what": "one periodic stack of amorphous Si₀.₉Al₀.₁O₁.₉₅ and SiGe₃(001), with two interfaces", "formula": "Al4Ge64O102Si64", "method": "A stack is periodic, with two abrupt interfaces on SiGe₃(001), and has no native oxide, interlayer, hydrogen or fixed charge. The insulator has just enough extra anions to take the electrons of the faces' cut bonds. The channel is an unstrained, ordered cell of eight atoms, and not a random alloy. The insulator was melted and quenched between the faces by the learned potential PET-MAD, with every mass set to 25 u, under restraints that keep the channel whole, its back bonds free of anions, the anions apart and the film unpolarised. Then r²SCAN relaxed it for up to about eight steps at one k-point, with the channel's inner planes held, and lined up the two sides by the potentials at their atoms. The insulator's edges are medians over 6 cells of the glass alone, which PET-MAD quenched and r²SCAN relaxed. They are from PBE0 with 1/ε∞ of exact exchange, in one snapshot of PET-MAD's zero-point and 300 K vibrations. The channel's edges are HSE06's at r²SCAN's lattice, with the valence edge raised as spin–orbit coupling raises r²SCAN's. The code is our DFT code, but for the channel's lattice and spin–orbit shift and the glass's ε∞, which are VASP's.", "check_against_measurements": {"summary": "This method failed its check, against internal photoemission from one group on 12 channels and photoemission from seven groups on silicon. Between channels, a change in the insulator's conduction edge over the channel's valence edge was 0.68 eV off (root mean square), where 0.5 was allowed and predicting no change gives 0.70. A change of insulator was 0.69 eV off for electrons, against 0.64, and 0.87 for holes, against 0.92. Without silica, both were about twice as far off as predicting no change. Against internal photoemission, the conduction edges of insulators other than silica lay 0.5 eV too low on silicon, on average, and 0.5 eV too high on germanium. Barriers for holes were 0.7 eV too high on average, and Al₂O₃'s and HfO₂'s on silicon 0.9 to 2.3 eV too high. Nine of the alloy channels weren't compared, SiGe among them. The channel's gap, which the barrier for electrons subtracts, is unchecked, as are the density, the permittivity and the bonds.", "properties": {}}, "caveats": ["The potential feels no long-range field, and it sets where the ions near the interface end up, and so the interface's dipole. Melting eight pairs again in r²SCAN moved their mean barriers by up to 0.7 eV, and the standard errors leave that out.", "A stack has a gap if r²SCAN gives it over 0.3 eV at its one k-point. The others are averaged in, and the mean is unsound if they are the majority.", "By our own rule, a cell is partly crystallised if its cations' strongest Bragg peak is over half a perfect crystal's. Glassy ones have 0.15 to 0.4 of it, and some lie between.", "The hybrid's gaps of these glasses can miss those of real films by about 2 eV either way. Silica's is 9.9 eV against a measured 8.9 (Afanas'ev and Stesmans, 2000)."], "this_stack": {"electron_barrier_ev": 5.228, "hole_barrier_ev": 3.27, "r2scan_gap_at_one_k_point_ev": 0.171}, "mean_of_all_stacks": {"electron_barrier_ev": 4.417, "hole_barrier_ev": 4.084, "percent_with_a_gap": 60.0}, "partly_crystallised": false, "strongest_bragg_peak_of_the_cations": 0.164, "mean_atom_of_the_channel_faces": {"bonds_to_insulator_anions": 2.0, "bonds_to_insulator_cations": 0.0, "bonds_along_the_face": 0.0, "share_with_under_four_bonds": 0.125}, "largest_force_left_ev_angstrom": 0.101, "quench_ps": 13.8, "structure_from_learned_potential": {"lattice_angstrom": [[11.229, 0.0, 0.0], [0.0, 11.229, 0.0], [0.0, 0.0, 31.612]], "sites_fractional": [["Ge", 0.0472, 0.0389, 0.4294], ["Ge", 0.2518, 0.2487, 0.4205], ["Ge", 0.977, 0.4471, 0.4523], ["Ge", 0.2475, 0.7449, 0.4644], ["Ge", 0.5395, 0.0457, 0.4345], ["Ge", 0.7525, 0.2519, 0.4308], ["Ge", 0.4651, 0.4428, 0.4396], ["Ge", 0.7428, 0.7189, 0.4566], ["Ge", 0.3898, 0.1205, 0.3853], ["Ge", 0.3671, 0.627, 0.408], ["Ge", 0.88, 0.1216, 0.3916], ["Ge", 0.8757, 0.6088, 0.4064], ["Si", 0.1152, 0.386, 0.394], ["Si", 0.1515, 0.8693, 0.4013], ["Si", 0.6244, 0.3804, 0.392], ["Si", 0.6381, 0.8704, 0.4064], ["Si", 0.25, 0.9933, 0.3526], ["Si", 0.2508, 0.5083, 0.3567], ["Si", 0.7481, 0.9909, 0.356], ["Si", 0.7536, 0.5046, 0.3549], ["Ge", 0.0009, 0.2553, 0.3515], ["Ge", 0.0039, 0.751, 0.3607], ["Ge", 0.5086, 0.2583, 0.3485], ["Ge", 0.5027, 0.7489, 0.3609], ["Ge", 0.1264, 0.1236, 0.3108], ["Ge", 0.3736, 0.3764, 0.3108], ["Ge", 0.1264, 0.6236, 0.3108], ["Ge", 0.3736, 0.8764, 0.3108], ["Ge", 0.6264, 0.1236, 0.3108], ["Ge", 0.8736, 0.3764, 0.3108], ["Ge", 0.6264, 0.6236, 0.3108], ["Ge", 0.8736, 0.8764, 0.3108], ["Ge", 0.0014, 0.9986, 0.2654], ["Ge", 0.2486, 0.2514, 0.2654], ["Ge", 0.0014, 0.4986, 0.2654], ["Ge", 0.2486, 0.7514, 0.2654], ["Ge", 0.5014, 0.9986, 0.2654], ["Ge", 0.7486, 0.2514, 0.2654], ["Ge", 0.5014, 0.4986, 0.2654], ["Ge", 0.7486, 0.7514, 0.2654], ["Ge", 0.3736, 0.1236, 0.221], ["Ge", 0.3736, 0.6236, 0.221], ["Ge", 0.8736, 0.1236, 0.221], ["Ge", 0.8736, 0.6236, 0.221], ["Si", 0.1264, 0.3764, 0.221], ["Si", 0.1264, 0.8764, 0.221], ["Si", 0.6264, 0.3764, 0.221], ["Si", 0.6264, 0.8764, 0.221], ["Si", 0.2486, 0.9986, 0.1776], ["Si", 0.2486, 0.4986, 0.1776], ["Si", 0.7486, 0.9986, 0.1776], ["Si", 0.7486, 0.4986, 0.1776], ["Ge", 0.0014, 0.2514, 0.1776], ["Ge", 0.0014, 0.7514, 0.1776], ["Ge", 0.5014, 0.2514, 0.1776], ["Ge", 0.5014, 0.7514, 0.1776], ["Ge", 0.1264, 0.1236, 0.1332], ["Ge", 0.3736, 0.3764, 0.1332], ["Ge", 0.1264, 0.6236, 0.1332], ["Ge", 0.3736, 0.8764, 0.1332], ["Ge", 0.6264, 0.1236, 0.1332], ["Ge", 0.8736, 0.3764, 0.1332], ["Ge", 0.6264, 0.6236, 0.1332], ["Ge", 0.8736, 0.8764, 0.1332], ["Ge", 0.0086, 0.994, 0.0891], ["Ge", 0.2432, 0.2608, 0.0844], ["Ge", 0.0065, 0.4974, 0.0877], ["Ge", 0.2526, 0.7486, 0.0842], ["Ge", 0.493, 0.0014, 0.0846], ["Ge", 0.7464, 0.2558, 0.0879], ["Ge", 0.4976, 0.4993, 0.0854], ["Ge", 0.7382, 0.7606, 0.0889], ["Ge", 0.3693, 0.1343, 0.0393], ["Ge", 0.3647, 0.6072, 0.0349], ["Ge", 0.8779, 0.1249, 0.0487], ["Ge", 0.8706, 0.6279, 0.0529], ["Si", 0.139, 0.406, 0.0355], ["Si", 0.1385, 0.8881, 0.0421], ["Si", 0.627, 0.378, 0.0416], ["Si", 0.6182, 0.8797, 0.0388], ["Si", 0.246, 0.0755, 0.9787], ["Si", 0.245, 0.523, 0.9619], ["Si", 0.7721, 0.9886, 0.0048], ["Si", 0.753, 0.5182, 0.0058], ["Ge", 0.017, 0.2458, 0.0047], ["Ge", 0.9761, 0.7742, 0.0119], ["Ge", 0.5476, 0.2148, 0.9975], ["Ge", 0.5345, 0.7101, 0.9939], ["O", 0.7328, 0.2841, 0.7033], ["O", 0.0763, 0.3381, 0.8632], ["O", 0.7932, 0.4956, 0.707], ["Si", 0.8091, 0.2837, 0.5596], ["O", 0.135, 0.0953, 0.6939], ["Al", 0.2317, 0.3653, 0.6231], ["O", 0.4341, 0.0366, 0.7541], ["Si", 0.116, 0.1318, 0.5981], ["O", 0.1754, 0.326, 0.6728], ["O", 0.8644, 0.7405, 0.4934], ["Si", 0.5572, 0.9989, 0.7324], ["O", 0.8549, 0.776, 0.5815], ["Si", 0.175, 0.2312, 0.7105], ["O", 0.8218, 0.157, 0.534], ["O", 0.0304, 0.6033, 0.8921], ["O", 0.0193, 0.8737, 0.5396], ["O", 0.1993, 0.9566, 0.9549], ["Si", 0.542, 0.7601, 0.6152], ["O", 0.4803, 0.2985, 0.9343], ["O", 0.8505, 0.456, 0.9733], ["O", 0.8898, 0.1362, 0.7453], ["O", 0.1005, 0.8187, 0.904], ["O", 0.9627, 0.7122, 0.9611], ["O", 0.7389, 0.5846, 0.5585], ["Si", 0.8721, 0.1009, 0.9286], ["Si", 0.4647, 0.6109, 0.9105], ["Al", 0.9431, 0.3926, 0.8425], ["Si", 0.7468, 0.0254, 0.85], ["Si", 0.4606, 0.5112, 0.6598], ["Si", 0.854, 0.1377, 0.6296], ["O", 0.9859, 0.0168, 0.9276], ["O", 0.6952, 0.349, 0.5408], ["Si", 0.5559, 0.3669, 0.5311], ["O", 0.6306, 0.6486, 0.4882], ["O", 0.0189, 0.753, 0.8261], ["O", 0.1462, 0.1551, 0.4461], ["O", 0.6602, 0.6114, 0.9847], ["Si", 0.6653, 0.7469, 0.7536], ["Si", 0.8333, 0.3633, 0.9343], ["O", 0.4484, 0.8692, 0.6173], ["O", 0.5898, 0.4282, 0.7472], ["O", 0.8134, 0.116, 0.8829], ["O", 0.5718, 0.5131, 0.9044], ["O", 0.4113, 0.5305, 0.708], ["O", 0.6668, 0.8157, 0.6301], ["O", 0.5227, 0.5024, 0.5453], ["O", 0.6044, 0.8742, 0.7487], ["O", 0.5016, 0.7265, 0.9387], ["O", 0.7538, 0.7207, 0.7135], ["O", 0.0762, 0.1076, 0.5488], ["Si", 0.4865, 0.5304, 0.7524], ["Si", 0.3689, 0.1563, 0.7722], ["O", 0.6943, 0.3262, 0.9372], ["Al", 0.8078, 0.8693, 0.6313], ["Si", 0.8848, 0.8288, 0.5332], ["Si", 0.5486, 0.2003, 0.8371], ["O", 0.3084, 0.223, 0.7321], ["O", 0.4123, 0.649, 0.8649], ["O", 0.1461, 0.4375, 0.5813], ["O", 0.5943, 0.3223, 0.8596], ["Al", 0.1302, 0.7841, 0.7912], ["O", 0.5535, 0.379, 0.4799], ["Si", 0.0685, 0.696, 0.9278], ["Si", 0.4467, 0.9884, 0.6463], ["O", 0.6499, 0.1459, 0.4544], ["Si", 0.7771, 0.8184, 0.8394], ["O", 0.1951, 0.9203, 0.8001], ["O", 0.3237, 0.9915, 0.6705], ["O", 0.4786, 0.2558, 0.5494], ["O", 0.7766, 0.2429, 0.6077], ["O", 0.2462, 0.68, 0.8007], ["Si", 0.9549, 0.6483, 0.8499], ["Si", 0.8359, 0.6219, 0.6897], ["O", 0.2234, 0.2221, 0.5992], ["O", 0.8571, 0.3422, 0.4606], ["O", 0.5492, 0.9894, 0.6813], ["O", 0.8128, 0.0133, 0.5999], ["O", 0.497, 0.6416, 0.6388], ["O", 0.6115, 0.0645, 0.5528], ["Si", 0.1666, 0.0425, 0.8219], ["O", 0.9296, 0.356, 0.5566], ["Si", 0.3512, 0.9645, 0.5036], ["Si", 0.7724, 0.1544, 0.7187], ["O", 0.7656, 0.0509, 0.9583], ["O", 0.1325, 0.1648, 0.9803], ["Si", 0.4823, 0.1187, 0.5672], ["O", 0.4683, 0.1349, 0.8735], ["Si", 0.609, 0.6178, 0.5394], ["O", 0.9149, 0.8663, 0.6687], ["O", 0.9852, 0.0089, 0.4789], ["O", 0.9336, 0.534, 0.8215], ["Si", 0.7508, 0.0436, 0.5521], ["Si", 0.3242, 0.5906, 0.8277], ["Si", 0.0169, 0.7963, 0.6973], ["O", 0.0801, 0.2662, 0.7468], ["O", 0.4696, 0.1069, 0.6172], ["O", 0.2066, 0.9665, 0.5003], ["O", 0.4228, 0.052, 0.4715], ["O", 0.0469, 0.4767, 0.5013], ["O", 0.9756, 0.6554, 0.6895], ["O", 0.3669, 0.4428, 0.6304], ["O", 0.2733, 0.1326, 0.8086], ["O", 0.164, 0.031, 0.874], ["Si", 0.1937, 0.3886, 0.883], ["Si", 0.6741, 0.4132, 0.7061], ["O", 0.681, 0.902, 0.867], ["Si", 0.0755, 0.9943, 0.519], ["O", 0.5539, 0.7295, 0.5639], ["O", 0.4748, 0.2323, 0.795], ["O", 0.7336, 0.7461, 0.7979], ["O", 0.0407, 0.8067, 0.746], ["Si", 0.5865, 0.3714, 0.9074], ["O", 0.1464, 0.0019, 0.6169], ["O", 0.8351, 0.7173, 0.8688], ["O", 0.295, 0.2855, 0.8836], ["O", 0.3403, 0.3489, 0.4503], ["O", 0.5906, 0.442, 0.6648], ["O", 0.8626, 0.8799, 0.001], ["O", 0.1752, 0.4234, 0.9343], ["O", 0.558, 0.6544, 0.7537], ["O", 0.856, 0.4039, 0.8882], ["O", 0.9027, 0.2946, 0.8033], ["O", 0.8037, 0.0905, 0.673], ["Si", 0.031, 0.4595, 0.554], ["O", 0.9114, 0.2383, 0.9478], ["O", 0.6558, 0.111, 0.8253], ["O", 0.374, 0.531, 0.9398], ["O", 0.1816, 0.6507, 0.9563], ["O", 0.3768, 0.8301, 0.4856], ["O", 0.1396, 0.8468, 0.6754], ["O", 0.8072, 0.6155, 0.638], ["Si", 0.1128, 0.9578, 0.9133], ["Si", 0.8426, 0.6279, 0.5899], ["Si", 0.9816, 0.2031, 0.7775], ["O", 0.9662, 0.5802, 0.5718], ["O", 0.4085, 0.5152, 0.7945], ["O", 0.044, 0.1039, 0.8067], ["O", 0.9897, 0.17, 0.6214], ["O", 0.782, 0.9277, 0.5247], ["O", 0.3413, 0.121, 0.9437], ["Si", 0.1819, 0.9818, 0.6667], ["O", 0.2469, 0.4958, 0.855], ["Si", 0.3895, 0.2064, 0.9077], ["O", 0.3851, 0.0253, 0.548], ["O", 0.6593, 0.0958, 0.7403], ["O", 0.8424, 0.945, 0.8229]]}, "structure_after_r2scan": {"lattice_angstrom": [[11.229, 0.0, 0.0], [0.0, 11.229, 0.0], [0.0, 0.0, 31.612]], "sites_fractional": [["Ge", 0.0474, 0.0351, 0.4324], ["Ge", 0.2469, 0.2456, 0.4258], ["Ge", 0.967, 0.4401, 0.4553], ["Ge", 0.243, 0.7324, 0.4712], ["Ge", 0.5315, 0.0412, 0.4375], ["Ge", 0.7468, 0.2436, 0.4358], ["Ge", 0.4627, 0.4325, 0.4431], ["Ge", 0.7304, 0.7141, 0.4591], ["Ge", 0.3843, 0.1198, 0.3884], ["Ge", 0.3631, 0.6251, 0.4083], ["Ge", 0.8783, 0.1194, 0.3937], ["Ge", 0.8676, 0.6046, 0.4093], ["Si", 0.1113, 0.3811, 0.3968], ["Si", 0.1517, 0.8619, 0.4027], ["Si", 0.623, 0.3721, 0.3935], ["Si", 0.6333, 0.8683, 0.4079], ["Si", 0.2471, 0.9908, 0.3541], ["Si", 0.2474, 0.5044, 0.3581], ["Si", 0.7467, 0.9895, 0.3573], ["Si", 0.7497, 0.5004, 0.3563], ["Ge", 0.9982, 0.2528, 0.3529], ["Ge", 0.0012, 0.7488, 0.3616], ["Ge", 0.5032, 0.2542, 0.35], ["Ge", 0.5001, 0.7461, 0.3615], ["Ge", 0.1264, 0.1236, 0.3108], ["Ge", 0.3736, 0.3764, 0.3108], ["Ge", 0.1264, 0.6236, 0.3108], ["Ge", 0.3736, 0.8764, 0.3108], ["Ge", 0.6264, 0.1236, 0.3108], ["Ge", 0.8736, 0.3764, 0.3108], ["Ge", 0.6264, 0.6236, 0.3108], ["Ge", 0.8736, 0.8764, 0.3108], ["Ge", 0.0014, 0.9986, 0.2654], ["Ge", 0.2486, 0.2514, 0.2654], ["Ge", 0.0014, 0.4986, 0.2654], ["Ge", 0.2486, 0.7514, 0.2654], ["Ge", 0.5014, 0.9986, 0.2654], ["Ge", 0.7486, 0.2514, 0.2654], ["Ge", 0.5014, 0.4986, 0.2654], ["Ge", 0.7486, 0.7514, 0.2654], ["Ge", 0.3736, 0.1236, 0.221], ["Ge", 0.3736, 0.6236, 0.221], ["Ge", 0.8736, 0.1236, 0.221], ["Ge", 0.8736, 0.6236, 0.221], ["Si", 0.1264, 0.3764, 0.221], ["Si", 0.1264, 0.8764, 0.221], ["Si", 0.6264, 0.3764, 0.221], ["Si", 0.6264, 0.8764, 0.221], ["Si", 0.2486, 0.9986, 0.1776], ["Si", 0.2486, 0.4986, 0.1776], ["Si", 0.7486, 0.9986, 0.1776], ["Si", 0.7486, 0.4986, 0.1776], ["Ge", 0.0014, 0.2514, 0.1776], ["Ge", 0.0014, 0.7514, 0.1776], ["Ge", 0.5014, 0.2514, 0.1776], ["Ge", 0.5014, 0.7514, 0.1776], ["Ge", 0.1264, 0.1236, 0.1332], ["Ge", 0.3736, 0.3764, 0.1332], ["Ge", 0.1264, 0.6236, 0.1332], ["Ge", 0.3736, 0.8764, 0.1332], ["Ge", 0.6264, 0.1236, 0.1332], ["Ge", 0.8736, 0.3764, 0.1332], ["Ge", 0.6264, 0.6236, 0.1332], ["Ge", 0.8736, 0.8764, 0.1332], ["Ge", 0.0032, 0.002, 0.0892], ["Ge", 0.2467, 0.2588, 0.0836], ["Ge", 0.0107, 0.4965, 0.0871], ["Ge", 0.2612, 0.7454, 0.087], ["Ge", 0.4945, 0.9966, 0.0855], ["Ge", 0.742, 0.2586, 0.0895], ["Ge", 0.5001, 0.4977, 0.0878], ["Ge", 0.7406, 0.7565, 0.0887], ["Ge", 0.3609, 0.1171, 0.0406], ["Ge", 0.3578, 0.5951, 0.0406], ["Ge", 0.8664, 0.1296, 0.0493], ["Ge", 0.8684, 0.6172, 0.0516], ["Si", 0.147, 0.4082, 0.0335], ["Si", 0.132, 0.8745, 0.0484], ["Si", 0.6175, 0.371, 0.0424], ["Si", 0.6116, 0.8691, 0.0395], ["Si", 0.2334, 0.0681, 0.9817], ["Si", 0.2014, 0.4987, 0.963], ["Si", 0.7684, 0.9801, 0.01], ["Si", 0.742, 0.5077, 0.0068], ["Ge", 0.0064, 0.249, 0.0066], ["Ge", 0.9749, 0.7685, 0.0125], ["Ge", 0.537, 0.2061, 0.9963], ["Ge", 0.5202, 0.6975, 0.9986], ["O", 0.7224, 0.2768, 0.7103], ["O", 0.0535, 0.323, 0.8602], ["O", 0.7814, 0.4868, 0.7082], ["Si", 0.7945, 0.2801, 0.5647], ["O", 0.12, 0.0866, 0.696], ["Al", 0.2139, 0.3609, 0.626], ["O", 0.422, 0.0304, 0.7576], ["Si", 0.1057, 0.1244, 0.5996], ["O", 0.1565, 0.3198, 0.6758], ["O", 0.8492, 0.7345, 0.4971], ["Si", 0.544, 0.993, 0.7345], ["O", 0.8362, 0.7728, 0.5837], ["Si", 0.1579, 0.2225, 0.7125], ["O", 0.8037, 0.1546, 0.5384], ["O", 0.9995, 0.598, 0.8954], ["O", 0.0028, 0.8698, 0.5431], ["O", 0.1856, 0.9457, 0.9605], ["Si", 0.5234, 0.7509, 0.6182], ["O", 0.4604, 0.287, 0.9372], ["O", 0.8358, 0.4411, 0.9738], ["O", 0.8778, 0.1158, 0.7482], ["O", 0.1073, 0.8059, 0.9051], ["O", 0.9437, 0.746, 0.9589], ["O", 0.7166, 0.5813, 0.563], ["Si", 0.863, 0.0824, 0.93], ["Si", 0.4309, 0.5963, 0.9166], ["Al", 0.9175, 0.3786, 0.8419], ["Si", 0.7271, 0.0157, 0.8509], ["Si", 0.4459, 0.4996, 0.6625], ["Si", 0.8422, 0.1278, 0.6327], ["O", 0.9793, 0.0016, 0.9302], ["O", 0.6778, 0.3474, 0.5498], ["Si", 0.5421, 0.3612, 0.5349], ["O", 0.6157, 0.6471, 0.491], ["O", 0.0014, 0.7381, 0.8277], ["O", 0.1452, 0.1487, 0.4521], ["O", 0.6513, 0.607, 0.9883], ["Si", 0.6412, 0.7375, 0.7554], ["Si", 0.8155, 0.3455, 0.9352], ["O", 0.4302, 0.8604, 0.6218], ["O", 0.58, 0.4281, 0.7512], ["O", 0.7995, 0.0968, 0.8855], ["O", 0.5425, 0.5023, 0.9132], ["O", 0.3937, 0.5136, 0.7107], ["O", 0.6483, 0.8057, 0.6334], ["O", 0.5032, 0.4976, 0.5464], ["O", 0.5892, 0.8685, 0.7515], ["O", 0.4712, 0.7105, 0.9451], ["O", 0.7343, 0.7083, 0.7175], ["O", 0.0647, 0.0997, 0.5507], ["Si", 0.4689, 0.5222, 0.7546], ["Si", 0.3531, 0.1492, 0.7736], ["O", 0.6742, 0.314, 0.9402], ["Al", 0.7887, 0.8607, 0.6333], ["Si", 0.8684, 0.8259, 0.5357], ["Si", 0.5305, 0.1962, 0.8386], ["O", 0.2918, 0.2149, 0.734], ["O", 0.3835, 0.6328, 0.8705], ["O", 0.1273, 0.4379, 0.5863], ["O", 0.5721, 0.3186, 0.8625], ["Al", 0.1131, 0.7767, 0.7935], ["O", 0.5517, 0.3694, 0.4836], ["Si", 0.0466, 0.6931, 0.9284], ["Si", 0.4292, 0.9807, 0.65], ["O", 0.6437, 0.1382, 0.4595], ["Si", 0.7492, 0.8089, 0.8403], ["O", 0.1806, 0.9077, 0.8081], ["O", 0.3103, 0.9775, 0.6772], ["O", 0.4632, 0.2504, 0.5529], ["O", 0.7684, 0.238, 0.6132], ["O", 0.2299, 0.6728, 0.8025], ["Si", 0.9291, 0.6393, 0.8513], ["Si", 0.8211, 0.6157, 0.6926], ["O", 0.2074, 0.2206, 0.601], ["O", 0.8483, 0.335, 0.4661], ["O", 0.5357, 0.986, 0.6836], ["O", 0.7961, 0.0062, 0.603], ["O", 0.4818, 0.6318, 0.6428], ["O", 0.5949, 0.0578, 0.5595], ["Si", 0.1537, 0.0348, 0.8257], ["O", 0.9151, 0.3518, 0.561], ["Si", 0.3407, 0.9537, 0.5076], ["Si", 0.7604, 0.144, 0.7222], ["O", 0.7634, 0.0253, 0.9615], ["O", 0.1185, 0.1512, 0.9891], ["Si", 0.4642, 0.1137, 0.5712], ["O", 0.4514, 0.1282, 0.8753], ["Si", 0.5897, 0.6138, 0.5415], ["O", 0.8918, 0.8576, 0.6724], ["O", 0.9773, 0.0022, 0.4806], ["O", 0.9037, 0.523, 0.8247], ["Si", 0.7339, 0.0395, 0.5553], ["Si", 0.304, 0.5805, 0.8293], ["Si", 0.9988, 0.7935, 0.7003], ["O", 0.0657, 0.2524, 0.7506], ["O", 0.4452, 0.1008, 0.6212], ["O", 0.1957, 0.9529, 0.5039], ["O", 0.4167, 0.0359, 0.4754], ["O", 0.0363, 0.4688, 0.5046], ["O", 0.9598, 0.6513, 0.6963], ["O", 0.3523, 0.4318, 0.6331], ["O", 0.2588, 0.1238, 0.8106], ["O", 0.1587, 0.028, 0.8787], ["Si", 0.1686, 0.3759, 0.8805], ["Si", 0.6619, 0.4054, 0.7094], ["O", 0.6573, 0.8955, 0.8687], ["Si", 0.0644, 0.9858, 0.5212], ["O", 0.5315, 0.7226, 0.5669], ["O", 0.4559, 0.2292, 0.7972], ["O", 0.7022, 0.7299, 0.8015], ["O", 0.0284, 0.8126, 0.7486], ["Si", 0.5658, 0.3625, 0.9106], ["O", 0.1474, 0.9975, 0.6183], ["O", 0.8134, 0.7136, 0.8706], ["O", 0.2775, 0.2809, 0.8843], ["O", 0.3367, 0.3435, 0.4566], ["O", 0.5757, 0.4302, 0.6685], ["O", 0.8724, 0.8864, 0.0194], ["O", 0.1392, 0.4052, 0.9315], ["O", 0.5275, 0.6528, 0.7547], ["O", 0.8345, 0.3843, 0.889], ["O", 0.8796, 0.2773, 0.804], ["O", 0.7903, 0.0835, 0.6762], ["Si", 0.0154, 0.456, 0.557], ["O", 0.8932, 0.2217, 0.9493], ["O", 0.6407, 0.1101, 0.8286], ["O", 0.336, 0.5195, 0.9464], ["O", 0.1365, 0.6278, 0.9628], ["O", 0.3677, 0.8161, 0.494], ["O", 0.1185, 0.8419, 0.6761], ["O", 0.7986, 0.6143, 0.6408], ["Si", 0.1079, 0.9458, 0.9157], ["Si", 0.8252, 0.6246, 0.5918], ["Si", 0.9659, 0.1873, 0.78], ["O", 0.9472, 0.5772, 0.5726], ["O", 0.3935, 0.5059, 0.7978], ["O", 0.0283, 0.0933, 0.8121], ["O", 0.9793, 0.153, 0.6245], ["O", 0.7665, 0.9257, 0.5271], ["O", 0.3194, 0.1169, 0.945], ["Si", 0.1695, 0.9742, 0.6687], ["O", 0.2192, 0.4877, 0.855], ["Si", 0.3691, 0.1988, 0.9082], ["O", 0.369, 0.0198, 0.5515], ["O", 0.6468, 0.0874, 0.7443], ["O", 0.817, 0.9327, 0.8229]]}, "definitions": "The barrier for holes is the channel's valence edge less the insulator's, and that for electrons is the insulator's conduction edge less the channel's. By our own rule, the glass's valence edge passes over one filled level for every 20 anions, which in oxides usually puts it 0.2 to 0.7 eV under the highest, and with nitrogen can put it further. Its conduction edge passes over up to as many empty levels that are spread over fewer than ten atoms.", "run_times": ["r²SCAN and HSE06 on the channel's crystal in our DFT code (8 atoms): 227 s on 16 vCPUs (AMD EPYC).", "melt, quench and vibrations of the glass with PET-MAD, 6 runs (118 atoms): 2,426 to 2,746 s each on 4 vCPUs (AMD EPYC).", "r²SCAN relaxation of the glass in our DFT code, 6 runs (118 atoms): 82 to 181 s each on 16 vCPUs (AMD EPYC, Intel Xeon).", "levels of the glass in our DFT code, once with HSE06 and twice with dielectric-dependent PBE0, 6 runs (118 atoms): 219 to 574 s each on 16 vCPUs (AMD EPYC, Intel Xeon).", "melt and quench of the insulator on the channel with PET-MAD, 10 runs (234 atoms): 566 to 1,296 s each on 16 vCPUs (AMD EPYC, Intel Xeon).", "r²SCAN relaxation of the stack in our DFT code, 10 runs (234 atoms): 288 to 669 s each on 16 vCPUs (AMD EPYC, Intel Xeon)."]}